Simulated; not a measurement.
{"formula": "BaCa2YAu4", "space_group": "R-3m", "property": "electric field gradients and quadrupole couplings", "method": {"name": "r²SCAN", "program": "dft", "known_error": "These runs use's own PAW data, which differ from the ground state's."}, "notes": ["The gradients are for atoms at rest. Vzz is the tensor's principal value of largest size. A coupling is the size of eQVzz/h, for the isotope's tabulated quadrupole moment Q (Stone, IAEA, INDC(NDS)-0833, 2021). A site's number counts its element's sites in the structure's order.", "Spin–orbit coupling is left out, which can move the gradients at and beside Au. In our tests it moved some heavy elements' by next to nothing, and Bi's in Bi₂Se₃ by over half."], "caution": "Some of these results are doubtful; see the notes after them.", "values": {"sites": {"Ba": {"Vzz_1e21_V_per_m2": -0.07, "asymmetry": 0.0, "isotope": "137Ba", "quadrupole_coupling_size_MHz": 0.403, "highest_NQR_line_MHz": 0.202}, "Ca": {"Vzz_1e21_V_per_m2": 2.01, "asymmetry": 0.0, "isotope": "43Ca", "quadrupole_coupling_size_MHz": 1.98, "highest_NQR_line_MHz": 0.425}, "Y": {"Vzz_1e21_V_per_m2": -0.03}, "Au1": {"Vzz_1e21_V_per_m2": 10.2, "asymmetry": 0.0, "Vzz_axis": "along c (towards a neighbouring Ca)", "isotope": "197Au", "quadrupole_coupling_size_MHz": 135, "highest_NQR_line_MHz": 67.4}, "Au2": {"Vzz_1e21_V_per_m2": -0.18, "asymmetry": 0.0, "Vzz_axis": "along c (towards a neighbouring Y)", "isotope": "197Au", "quadrupole_coupling_size_MHz": 2.38, "highest_NQR_line_MHz": 1.19}}}, "structure": {"cell": {"a": 5.101, "c": 27.813}, "sites": [["Ba", "3a", 0, 0, 0], ["Ca", "6c", 0, 0, 0.2422], ["Y", "3b", 0, 0, 0.5], ["Au", "6c", 0, 0, 0.1329], ["Au", "6c", 0, 0, 0.3944]], "relaxed_in": "r²SCAN", "starting_structure": "a calculated one from the Alexandria database"}, "ground_state": {"method": "r²SCAN", "program": "dft", "energy_above_hull_meV_per_atom": 56, "magnetic_order": "none"}, "notes_on_the_results": {"notes": ["At Au2, a coarser mesh of k-points changes the gradient by 23%.", "By Löwdin's projections in the DFT code, Au1's d orbitals hold 9.66 electrons, and dxy + dx²−y² − (dxz + dyz)/2 − dz² is −0.02, with z along the axis of Vzz; Au2's d orbitals hold 9.69 electrons, and dxy + dx²−y² − (dxz + dyz)/2 − dz² is +0.01, with z along the axis of Vzz. These counts move charge from anions to cations, so they compare only between sites with like neighbours, and to about 0.03 electron. A positive imbalance makes Vzz more positive, but uneven p orbitals, which aren't counted, often outweigh it.", "The gradient at Au1 and Au2 is less sure than the known error says. Those of linear gold(I) were 11 to 38% too small, and those of square-planar gold(III) up to 1.9 mm/s off, most of all where the measured one is near zero.", "At Ba, Ca and Y, a coarser mesh of k-points may change the gradient by up to a quarter, or by 0.04 × 10²¹ V/m² where it is small.", "At Y the asymmetry comes out as 0.00. Only Vzz is given as a value, and it shows only that the gradient is near zero, since in a metal so small a one may be mostly the k-mesh's noise."]}, "run_times": {"this_property": ["r²SCAN single point with electric field gradients (8 atoms, 2,048 k-points): 69 s on 4 vCPUs (Intel Xeon).", "r²SCAN single point with electric field gradients on a coarser k-mesh as a check (8 atoms, 1,323 k-points): 49 s on 4 vCPUs (Intel Xeon).", "r²SCAN single point (8 atoms, 500 k-points): 31 s on 4 vCPUs (AMD EPYC).", "Together these used 9.9 vCPU-minutes."]}}